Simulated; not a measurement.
{"formula": "ScTi4N6", "space_group": "Cmcm", "property": "relaxed structure and formation energy", "method": {"name": "r²SCAN", "program": "dft", "known_error": "On compounds other than oxides and halides in our tests, it missed measured formation enthalpies by 0.06 eV per atom and volumes by 1.6% on average. Its competing phases and elements may have used any of our builds. Put on one zero, their energies agreed within 0.13 meV per atom in nine of ten, but about one magnetic run in fifty ended in another state."}, "notes": ["A learned potential took the relaxation's first steps, and DFT finished it. No distortion of lower symmetry was looked for, except any that an order of spins or orbitals brings, so the crystal may be unstable against one.", "The hull is built from a list of measured and predicted phases of these elements, in the same method. Most of those were relaxed by a learned potential and then loosely by DFT, which in a few left the potential's cell as it was.", "In our tests the cohesive energies of 22 transition metals missed by 0.4 eV per atom on average, and a compound carries its elements' errors in proportion.", "The states at the Fermi level are averaged over about 0.1 eV.", "A label such as Ti1 counts that element's sites, in the structure's order.", "The formation energy is relative to hcp Sc (ferromagnetic in r²SCAN, unlike the real metal; the moments lower that metal by about 40 meV per Sc atom), ω-Ti (lower in r²SCAN than its usual form) and N₂ molecules.", "Our list of phases has no other structure of this formula, so none was compared."], "structure": {"cell": {"a": 2.95, "b": 9.86, "c": 15.242}, "sites": [["Sc", "4c", 0, 0.147, 0.25], ["Ti", "8f", 0, 0.109, 0.6373], ["Ti", "8f", 0, 0.3705, 0.55], ["N", "4a", 0, 0, 0], ["N", "4c", 0, 0.8091, 0.25], ["N", "8f", 0, 0.2685, 0.0832], ["N", "8f", 0, 0.465, 0.6605]], "relaxed_in": "r²SCAN", "before_relaxation": {"source": "a calculated one from the Alexandria database", "space_group": "Cmcm", "cell": {"a": 2.965, "b": 9.91, "c": 15.315}, "sites": [["Sc", "4c", 0, 0.1473, 0.25], ["Ti", "8f", 0, 0.1087, 0.637], ["Ti", "8f", 0, 0.3704, 0.5498], ["N", "4a", 0, 0, 0], ["N", "4c", 0, 0.8096, 0.25], ["N", "8f", 0, 0.2685, 0.0833], ["N", "8f", 0, 0.4648, 0.6608]]}}, "values": {"formation_energy_eV_per_atom": -1.839, "energy_above_hull_meV_per_atom": 5, "cohesive_energy_eV_per_atom": 6.52, "band_gap_eV": 0.0, "states_at_fermi_level_per_eV_per_atom": 0.15, "unenhanced_sommerfeld_coefficient_mJ_per_K2_per_mol_of_atoms": 0.36, "density_g_per_cm3": 4.8, "volume_Å3_per_atom": 10.08, "magnetic_order": "none", "dimensions_of_bonding": 3, "is_polar": false, "nearest_neighbours_Å": {"Ti–N": 1.9, "Sc–N": 2.17}, "neighbours": {"Sc": "8 N (2 at 2.17, 4 at 2.29 and 2 at 2.81 Å), 2 Sc at 2.95 Å and 10 Ti (2 at 3.05, 4 at 3.30 and 4 at 3.39 Å) [1 more N at 3.33 Å]", "Ti1": "6 N (1 at 1.90, 4 at 2.08 and 1 at 2.35 Å), 8 Ti at 2.90 to 3.43 Å and 3 Sc (1 at 3.05 and 2 at 3.30 Å) [TiN₆ octahedron, uneven bonds, angles 81 to 98°]", "Ti2": "6 N at 1.93 to 2.27 Å, 10 Ti at 2.90 to 3.22 Å and 2 Sc at 3.39 Å [TiN₆ octahedron, uneven bonds, angles 86 to 96°]", "N1": "6 Ti (4 at 2.09 and 2 at 2.35 Å)", "N2": "2 Ti at 1.90 Å (130° apart) and 2 Sc at 2.17 Å", "N3": "5 Ti (4 at 2.08 and 1 at 2.27 Å) and 1 Sc at 2.81 Å", "N4": "3 Ti (1 at 1.93 and 2 at 2.08 Å) and 2 Sc at 2.29 Å"}, "lowest_mixture_of_other_formulas": [{"formula": "Ti8N9", "space_group": "P-1", "share_of_atoms": 0.773, "formation_energy_eV_per_atom": -1.872, "structure_is_from": "our own calculations"}, {"formula": "ScN", "space_group": "Fm-3m", "share_of_atoms": 0.182, "formation_energy_eV_per_atom": -2.18, "structure_is_from": "the Materials Project"}, {"formula": "N2", "space_group": "Pa-3", "share_of_atoms": 0.045, "formation_energy_eV_per_atom": -0.016, "structure_is_from": "the Materials Project"}], "energy_above_that_mixture_meV_per_atom": 5}, "notes_on_the_results": {"notes": ["Through its 8 N, Sc shares faces with 2 Sc, edges with 10 Ti, and corners with 6 Ti. Through its 6 N, Ti1 shares edges with 3 Sc and 7 Ti, and corners with 2 Sc and 4 Ti (Ti–N–Ti 130 to 180°). Through its 6 N, Ti2 shares edges with 2 Sc and 10 Ti, and corners with 1 Sc and 4 Ti (Ti–N–Ti 170 to 180°).", "No lower state came from starting with parallel spins."]}, "run_times": {"relaxation_and_ground_state": ["The learned potential PET-MAD, first guess at the structure, which DFT may not use (22 atoms): 13 s on 4 vCPUs (Intel Xeon).", "r²SCAN single point (22 atoms, 48 k-points, spin-polarised): 3 s on one H100 GPU.", "r²SCAN single point, 4 runs (22 atoms): from 20 s (160 k-points, spin-polarised, light settings) to 25 s (480 k-points) on 4 vCPUs, summing to 88 s.", "r²SCAN relaxation (22 atoms, 216 k-points, 7 steps): 25 s on 16 vCPUs (AMD EPYC).", "r²SCAN single point with band energies (22 atoms, 216 k-points, bands at 231 k-points): 75 s on 4 vCPUs (Intel Xeon Platinum 8259CL).", "Together these used 18 vCPU-minutes and 3 s of an H100."]}}